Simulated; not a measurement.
{"formula": "Na2ThPuF8", "space_group": "I-4m2", "property": "magnetic ground state among collinear orders", "method": {"name": "r²SCAN", "program": "dft", "known_error": "On compounds of Ce, Yb and the actinides in our tests, it told rightly whether a magnet has a net moment or is an antiferromagnet in 29 of 41, and gave moments to 30 of 43 that have no magnetic order."}, "notes": ["The moments are spins alone, and a site's is that within a sphere whose radius is about 0.4 of its atom's shortest bond.", "The values with spin–orbit coupling rest on a further run, with no atom moved and the spins started along c. All the others leave it out. A small change in an actinide's spin doesn't show that the coupling matters little.", "The polarisation is averaged over about 0.1 eV.", "A partly filled 5f shell has several states in r²SCAN, and a calculation can end in one that is up to 0.1 eV per atom above the lowest, with another gap and another ranking of the magnetic orders. In our tests, r²SCAN's volumes for metals with moments on plutonium ran from 6% too small to 10% too large.", "The moments on plutonium are the spins alone, without the orbital moment, which opposes the spin and is usually as large or larger. The real moments on plutonium, and their order, may be quite different, and in many such metals they vanish. With five 5f electrons plutonium's real moment is about 1 μB at most, and with six it is zero, so a larger spin here doesn't mean a larger real moment.", "Without a U, r²SCAN can turn an insulating oxide or halide with moments into a metal.", "r²SCAN can give a metal moments that are too large, or that the real one lacks, and can choose the wrong order."], "caution": "Some of these results are doubtful; see the notes after them.", "values": {"magnetic_order": "ferromagnetic", "kind_of_order_is_decided_in_this_method": false, "net_moment_μB_per_formula_unit": 6.0, "magnetisation_T": 0.39, "site_moments_μB": {"Th": 0.1, "Pu": 5.09}, "spin_polarisation_at_fermi_level_percent": 96, "with_spin_orbit": {"sizes_of_spin_moments_μB": {"Pu": 4.91}, "net_spin_moment_μB_per_formula_unit": 5.84}, "without_it_on_the_same_k_points": {"sizes_of_spin_moments_μB": {"Pu": 5.09}, "net_spin_moment_μB_per_formula_unit": 6.0}, "list_of_orders": [{"order": "parallel spins", "energy_meV_per_magnetic_atom": 0}, {"order": "spins opposed in none of the Pu–Pu pairs at 5.62 Å and all at 6.91 Å", "energy_meV_per_magnetic_atom": 2.3}, {"order": "spins opposed in half of the Pu–Pu pairs at 5.62 Å and half at 6.91 Å", "energy_meV_per_magnetic_atom": 2.5}, {"order": "spins opposed in all of the Pu–Pu pairs at 5.62 Å and half at 6.91 Å", "energy_meV_per_magnetic_atom": 4.1}]}, "structure": {"cell": {"a": 5.621, "c": 11.299}, "sites": [["Na", "2a", 0, 0, 0], ["Na", "2c", 0, 0.5, 0.25], ["Th", "2b", 0, 0, 0.5], ["Pu", "2d", 0, 0.5, 0.75], ["F", "16j", 0.2399, 0.2437, 0.3799]], "relaxed_in": "r²SCAN", "starting_structure": "a calculated one from the Alexandria database"}, "ground_state": {"method": "r²SCAN", "program": "dft", "energy_above_hull_meV_per_atom": 44}, "notes_on_the_results": {"notes": ["By their coarse meshes of k-points, the list's energies can be several meV off.", "The magnetic order is undecided, since the lowest states are too close to rank with confidence. One of them has opposed spins and no net moment, and the values are for another.", "This is the lowest state found from six collinear starts. The list's distances and energies, per Pu, are from rougher runs with fewer k-points, on the structure relaxed from parallel spins. With the full k-points, and relaxed only where that promised a gain, the best other state lies 1.8 meV per Pu higher.", "The minority spin has a gap of 7.52 eV, with the Fermi level within 0.05 eV of its upper edge. DFT can miss strong correlation in the 5f bands of plutonium, so the real states at the Fermi level may be quite different.", "Spin–orbit coupling takes the ground state's density of states at the Fermi level from 0.06 to 0.00 per eV per atom."]}}